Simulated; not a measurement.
{"material": "amorphous Hf₅₆Ba₄₄ oxynitride with 33% N", "family": "amorphous high-κ oxides", "design": {"base": "Hf", "second": "Ba", "second_percent": 44, "third": null, "third_percent": 0, "fourth": null, "fourth_percent": 0, "nitrogen": 33}, "nominal_atomic_percent": {"Ba": 18.81, "Hf": 23.94, "N": 18.89, "O": 38.36}, "method": "One cell of this glass, which learned potentials quenched from the melt and DFT then relaxed. One cell's values scatter about the glass's. Springs kept the hot anions from pairing. So fast a quench leaves more disorder than a real glass has, and the composition may really crystallise or unmix. VASP then calculated the cells in r²SCAN+rVV10 at one k-point, without spin. A cell counts as relaxed if no force is over 0.15 eV/Å. A learned potential proposes how the ions follow a strain or a field, and directions in which it slides are pinned. That can leave one cell's modulus a fifth too high. The moduli are Voigt's averages, an upper bound. Neighbours are counted within 1.32 times the cation's usual distance to its three nearest anions, and their means are over the cations. The mean bond length averages each kind of bond's median. The formation energy is from the elements' crystals and molecules, whose runs had their own cutoff and k-meshes, with no correction. The electrons' responses are plain r²SCAN's. The spectrum is of independent electrons on a finer mesh, with the empty bands raised by HSE06's shift. Tauc's line is fitted where α is 30,000 to 200,000 per cm, and no gap is given where it ends well below the cells' lowest transitions. The index is at 633 nm, from ε∞ in a finite field, with that spectrum's dispersion.", "check_against_measurements": {"summary": "Against measurements on dense films and bulk glasses of oxides and oxynitrides, this method's mean error, and its root-mean-square error in a change, were: density 1% low and 5% (45 cases); Young's modulus 18% low and 21% (29 cases); index 1% high and 3% (34 cases); dielectric constant κ 3% low and 37% (76 cases); Tauc gap 13% low and 23% (31 cases, and 1 with no value). Over amorphous materials of all sorts, they were 1% high and 2% for 50 bond lengths, and 1% high and 13% for 53 coordination numbers. No formation energy or thermal conductivity was compared.", "properties": {"density": {"bar": "met", "least_change_taken_as_resolved": "12%"}, "Young's modulus": {"bar": "missed, with an error in a change of 21% (23% among films), against a bar of 11% and 64% for predicting no change", "least_change_taken_as_resolved": "26%"}, "refractive index": {"bar": "missed, with an error in a change of 4.1% among films, against a bar of 3.5% and 19% for predicting no change", "least_change_taken_as_resolved": "7%"}, "dielectric constant κ": {"bar": "missed, with an error in a change of 37% (45% among films), against a bar of 15% and 90% for predicting no change", "least_change_taken_as_resolved": "57%"}, "Tauc gap": {"bar": "missed, with an error in a change of 23%, against a bar of 9% and 39% for predicting no change", "least_change_taken_as_resolved": "26%"}, "mean bond length": {"bar": "missed, with an error in a change of 2.7% among films, against a bar of 2% and 22% for predicting no change", "least_change_taken_as_resolved": "4%"}, "mean coordination number": {"bar": "missed, with an error in a change of 13% (15% among films), against a bar of 10% and 69% for predicting no change", "least_change_taken_as_resolved": "17%"}}}, "atoms_in_the_cell": {"Ba": 18, "Hf": 23, "N": 18, "O": 37}, "density_g_per_cm3": 7.722, "youngs_modulus_gpa": 98.407, "mean_coordination": 6.0, "mean_bond_length_angstrom": 2.425, "formation_energy_ev_per_atom": -2.82, "static_dielectric_constant": 19.15, "refractive_index": 2.208, "tauc_gap_ev": 3.233, "bulk_modulus_gpa": 90.045, "shear_modulus_gpa": 37.336, "electronic_dielectric_constant": 4.598, "hse06_gap_between_levels_at_gamma_ev": 2.365, "failures": [], "structure_from_the_learned_potential": {"cubic_cell_side_angstrom": 11.716, "positions_angstrom": {"Ba": [[4.555, 3.415, 1.025], [6.767, 10.373, 3.322], [5.928, 3.29, 4.587], [8.877, 1.439, 2.151], [0.86, 6.809, 8.275], [8.4, 1.32, 7.681], [9.593, 8.511, 1.673], [3.07, 8.209, 4.096], [5.293, 4.377, 8.21], [7.527, 7.117, 4.887], [4.135, 9.913, 0.573], [1.01, 10.26, 5.435], [6.398, 8.953, 7.988], [3.087, 9.702, 8.259], [0.719, 3.728, 1.65], [8.395, 5.016, 1.935], [3.222, 1.023, 3.738], [1.735, 4.36, 5.113]], "Hf": [[0.471, 9.49, 10.819], [8.158, 10.824, 10.999], [5.383, 0.943, 9.634], [2.66, 1.747, 7.44], [5.32, 6.83, 1.922], [6.76, 6.974, 10.748], [11.048, 3.632, 8.041], [0.827, 11.224, 1.918], [11.386, 11.454, 8.414], [1.048, 7.351, 1.341], [5.371, 0.006, 6.137], [8.07, 3.262, 10.773], [10.346, 5.305, 10.811], [2.017, 3.884, 9.812], [11.119, 7.111, 4.906], [8.839, 5.858, 7.881], [9.644, 8.809, 9.132], [10.795, 1.711, 11.059], [11.327, 1.453, 5.217], [9.612, 4.148, 5.167], [2.08, 0.644, 10.507], [3.427, 6.549, 11.06], [9.238, 9.899, 6.124]], "N": [[3.552, 1.942, 9.751], [10.173, 2.635, 6.412], [9.941, 3.43, 0.059], [4.527, 1.936, 6.532], [11.139, 6.296, 0.714], [10.021, 8.787, 4.598], [10.677, 5.488, 6.647], [5.33, 11.344, 8.189], [3.295, 7.252, 1.429], [1.666, 3.474, 7.753], [11.635, 9.35, 8.762], [0.453, 9.321, 1.218], [7.336, 10.623, 5.877], [10.645, 11.48, 6.455], [1.676, 0.14, 8.306], [0.206, 4.704, 9.723], [9.204, 4.141, 8.955], [8.829, 8.196, 7.285]], "O": [[7.005, 7.535, 1.054], [6.643, 2.493, 9.406], [2.624, 4.717, 11.651], [7.664, 8.824, 10.254], [2.29, 10.433, 3.093], [11.214, 0.985, 1.171], [11.622, 0.151, 3.638], [10.06, 9.516, 11.079], [3.921, 10.437, 5.772], [8.264, 10.738, 1.236], [0.104, 11.537, 10.585], [2.38, 0.419, 0.879], [8.318, 3.245, 3.917], [11.264, 3.235, 4.059], [0.727, 6.869, 3.328], [5.711, 0.727, 4.116], [7.826, 4.971, 6.251], [1.126, 7.69, 5.892], [5.29, 5.752, 11.689], [3.201, 5.568, 9.233], [5.862, 5.268, 2.922], [2.993, 3.443, 3.16], [6.927, 6.357, 8.767], [5.496, 8.159, 3.422], [9.069, 10.816, 8.91], [8.783, 1.089, 10.882], [7.089, 2.973, 0.739], [1.535, 1.521, 5.666], [10.82, 1.695, 8.954], [1.632, 7.678, 10.881], [1.063, 2.36, 10.96], [2.438, 10.316, 10.579], [8.045, 5.377, 11.117], [6.163, 11.43, 11.041], [9.936, 6.836, 9.473], [9.667, 5.928, 4.015], [4.849, 7.934, 10.347]]}}, "structure_relaxed_by_dft": {"cubic_cell_side_angstrom": 11.686, "positions_angstrom": {"Ba": [[4.51, 3.368, 1.004], [6.777, 10.367, 3.279], [5.922, 3.267, 4.54], [8.853, 1.446, 2.112], [0.853, 6.79, 8.272], [8.362, 1.341, 7.647], [9.587, 8.468, 1.706], [3.068, 8.217, 4.089], [5.305, 4.323, 8.178], [7.491, 7.122, 4.842], [4.076, 9.913, 0.65], [1.007, 10.232, 5.437], [6.352, 8.908, 7.977], [3.054, 9.636, 8.245], [0.705, 3.709, 1.641], [8.364, 5.0, 1.923], [3.201, 1.028, 3.732], [1.741, 4.377, 5.104]], "Hf": [[0.465, 9.461, 10.792], [8.153, 10.79, 10.965], [5.365, 0.918, 9.622], [2.676, 1.741, 7.425], [5.31, 6.811, 1.914], [6.731, 6.957, 10.728], [11.026, 3.626, 8.006], [0.823, 11.204, 1.909], [11.331, 11.424, 8.392], [1.065, 7.323, 1.357], [5.351, 11.68, 6.118], [8.054, 3.259, 10.733], [10.322, 5.3, 10.803], [2.025, 3.874, 9.785], [11.088, 7.084, 4.928], [8.794, 5.855, 7.852], [9.609, 8.764, 9.114], [10.776, 1.714, 11.021], [11.299, 1.455, 5.184], [9.593, 4.152, 5.138], [2.065, 0.636, 10.459], [3.418, 6.541, 11.025], [9.203, 9.883, 6.137]], "N": [[3.535, 1.947, 9.691], [10.139, 2.633, 6.387], [9.902, 3.414, 0.089], [4.532, 1.955, 6.504], [11.121, 6.262, 0.737], [10.006, 8.783, 4.611], [10.661, 5.474, 6.627], [5.31, 11.295, 8.173], [3.291, 7.243, 1.435], [1.646, 3.461, 7.719], [11.61, 9.315, 8.741], [0.461, 9.293, 1.219], [7.303, 10.598, 5.864], [10.616, 11.464, 6.425], [1.67, 0.128, 8.288], [0.197, 4.671, 9.706], [9.158, 4.116, 8.927], [8.772, 8.15, 7.276]], "O": [[7.008, 7.522, 1.054], [6.616, 2.463, 9.393], [2.618, 4.71, 11.62], [7.655, 8.792, 10.216], [2.303, 10.407, 3.073], [11.2, 0.994, 1.167], [11.602, 0.154, 3.627], [10.032, 9.483, 11.052], [3.885, 10.408, 5.774], [8.286, 10.711, 1.225], [0.098, 11.505, 10.564], [2.383, 0.433, 0.879], [8.317, 3.222, 3.89], [11.257, 3.255, 4.054], [0.721, 6.876, 3.338], [5.682, 0.7, 4.087], [7.8, 4.97, 6.211], [1.144, 7.655, 5.893], [5.275, 5.741, 11.683], [3.21, 5.555, 9.199], [5.873, 5.304, 2.987], [3.018, 3.446, 3.146], [6.889, 6.328, 8.74], [5.485, 8.174, 3.39], [9.072, 10.785, 8.862], [8.762, 1.086, 10.834], [7.047, 2.978, 0.736], [1.531, 1.51, 5.658], [10.789, 1.685, 8.922], [1.633, 7.661, 10.857], [1.064, 2.355, 10.928], [2.438, 10.291, 10.563], [8.029, 5.372, 11.085], [6.148, 11.381, 11.028], [9.912, 6.802, 9.441], [9.639, 5.94, 3.994], [4.838, 7.917, 10.315]]}}, "run_times": ["melt and quench on the learned potential PET-MAD-S 1.6 (with VASP's single points, to correct its pressure), 6 runs (96 to 103 atoms): 4,354 to 11,588 s each on 4 vCPUs (AMD EPYC, Intel Xeon).", "r²SCAN+rVV10 relaxation in VASP, 6 runs (96 to 103 atoms): 647 to 1,199 s each on 16 vCPUs (AMD EPYC).", "r²SCAN response to a field in VASP, 4 runs (96 to 103 atoms): 2,069 to 4,391 s each on 16 vCPUs (AMD EPYC, Intel Xeon).", "r²SCAN+rVV10 force constants in VASP, 4 runs (96 to 103 atoms): 705 to 1,352 s each on 16 vCPUs (AMD EPYC, Intel Xeon).", "r²SCAN+rVV10 elastic constants in VASP, 6 runs (96 to 103 atoms): 1,520 to 3,340 s each on 16 vCPUs (AMD EPYC, Intel Xeon).", "HSE06 levels in VASP, 4 runs (96 to 103 atoms): 320 to 754 s each on 16 vCPUs (AMD EPYC).", "r²SCAN optical spectrum in VASP, 4 runs (96 to 103 atoms): 841 to 2,044 s each on 16 vCPUs (AMD EPYC, Intel Xeon)."]}